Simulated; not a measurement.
{"formula": "C17H16ClN2O2P", "space_group": "P-1", "property": "effective masses", "method": {"name": "r²SCAN+rVV10 without spin–orbit coupling or phonons, as the bare bands' conductivity masses, averaged over each edge's carriers at 300 K", "program": "The DFT code and BoltzTraP2 26.3.1"}, "notes": ["A carrier's mass is the harmonic mean over directions.", "The distance to the next band is the least at one k-point, among the states within 0.1 eV of the edge.", "A density-of-states mass gives the effective density of states at 300 K, and can lie under the conductivity mass where a band isn't parabolic.", "Values are capped at 50 mₑ. A heavier mass is only rough, and the interpolation's noise can make it far too light.", "Coordinates of k are in the reciprocal axes of the conventional cell.", "The remaining notes are on the crystal's structure and ground state.", "In a crystal of molecules, the gap in r²SCAN+rVV10 was typically 35 to 45% narrower than by G₀W₀ in our tests."], "structure": {"cell": {"a": 6.846, "b": 8.45, "c": 14.235, "alpha": 83.11, "beta": 81.22, "gamma": 77.93}, "sites": [["C", "2i", 0.0138, 0.2682, 0.0146], ["C", "2i", 0.0516, 0.0894, 0.1592], ["C", "2i", 0.1271, 0.1966, 0.0871], ["C", "2i", 0.1384, 0.9454, 0.8432], ["C", "2i", 0.1568, 0.6735, 0.242], ["C", "2i", 0.1737, 0.7689, 0.9879], ["C", "2i", 0.2245, 0.5138, 0.2199], ["C", "2i", 0.2491, 0.8768, 0.9169], ["C", "2i", 0.2872, 0.7841, 0.225], ["C", "2i", 0.3057, 0.6784, 0.5559], ["C", "2i", 0.3639, 0.1703, 0.4851], ["C", "2i", 0.3754, 0.7406, 0.6257], ["C", "2i", 0.4243, 0.4623, 0.1819], ["C", "2i", 0.4013, 0.694, 0.4615], ["C", "2i", 0.4367, 0.2304, 0.5589], ["C", "2i", 0.444, 0.4294, 0.8343], ["C", "2i", 0.4874, 0.7314, 0.1863], ["H", "2i", 0.0018, 0.7126, 0.2733], ["H", "2i", 0.0715, 0.3531, 0.9595], ["H", "2i", 0.1232, 0.4284, 0.2327], ["H", "2i", 0.1267, 0.0807, 0.5645], ["H", "2i", 0.1577, 0.0596, 0.4421], ["H", "2i", 0.2013, 0.0252, 0.7865], ["H", "2i", 0.2612, 0.7135, 0.0448], ["H", "2i", 0.2739, 0.2246, 0.0887], ["H", "2i", 0.3061, 0.7377, 0.6992], ["H", "2i", 0.288, 0.4715, 0.8631], ["H", "2i", 0.3629, 0.2152, 0.6314], ["H", "2i", 0.3455, 0.6477, 0.4052], ["H", "2i", 0.3954, 0.9065, 0.9178], ["H", "2i", 0.4168, 0.1398, 0.3377], ["H", "2i", 0.4114, 0.1829, 0.8273], ["H", "2i", 0.477, 0.337, 0.1663], ["P", "2i", 0.1958, 0.9925, 0.2539], ["O", "2i", 0.0548, 0.99, 0.3464], ["O", "2i", 0.3762, 0.0715, 0.2497], ["N", "2i", 0.2087, 0.0955, 0.4988], ["N", "2i", 0.4628, 0.1883, 0.3954], ["Cl", "2i", 0.1032, 0.5824, 0.5847]], "relaxed_in": "r²SCAN+rVV10", "starting_structure": "a measured one from the Crystallography Open Database"}, "values": {"electron_mass_mₑ": 6.8, "electron_masses_by_direction_mₑ": {"at 2° from b": 2.5, "at 8° from the normal to the bc plane": 22, "normal to the ab plane": "over 50"}, "electron_density_of_states_mass_mₑ": 6.1, "effective_density_of_conduction_states_at_300_K_per_cm3": 3.8e+20, "conduction_bottom_at": "zone-boundary point k = (0, 0.5, 0.5)", "distance_to_the_next_conduction_band_eV": 0.23, "hole_mass_mₑ": 4.5, "hole_masses_by_direction_mₑ": {"at 13° from a": 1.8, "at 14° from the normal to the ac plane": 7.6, "normal to the ab plane": "over 50"}, "hole_density_of_states_mass_mₑ": 4.5, "effective_density_of_valence_states_at_300_K_per_cm3": 2.4e+20, "valence_top_at": "zone-boundary point k = (0.5, 0, 0.5)", "distance_to_the_next_valence_band_eV": 0.15}, "ground_state": {"method": "r²SCAN+rVV10", "program": "dft", "energy_above_hull_meV_per_atom": 205, "magnetic_order": "none"}, "notes_on_the_results": {"notes": ["Electrons, whose edge lies at the zone-boundary point k = (0, 0.5, 0.5): 2.55 mₑ at 2° from b, 21.6 at 8° from the normal to the bc plane and 1100 normal to the ab plane, with a harmonic mean of 6.83. Their density-of-states mass, with all bands and valleys, is 6.09 mₑ. At the edge's own wavevector, the next band lies 0.40 eV higher. Among the states within 0.1 eV of the edge, that vertical distance falls to about 0.23 eV.", "Holes, whose edge lies at the zone-boundary point k = (0.5, 0, 0.5): 1.84 mₑ at 13° from a, 7.63 at 14° from the normal to the ac plane and 27000 normal to the ab plane, with a harmonic mean of 4.45. Their density-of-states mass, with all bands and valleys, is 4.45 mₑ. At the edge's own wavevector, the next band lies 0.26 eV lower. Among the states within 0.1 eV of the edge, that vertical distance falls to about 0.15 eV."], "on_the_method": {"known_error": "We have no test on crystals of molecules or on bands as narrow as its electrons' and holes', whose masses depend strongly on the functional, and whose real carriers often hop as small polarons."}}, "run_times": {"this_property": ["r²SCAN+rVV10 single point with band energies, 4 runs (78 atoms, 18 k-points): from 19 s (bands at 38 k-points) to 4.1 min (bands at 320 k-points) on 16 vCPUs, summing to 7.8 min.", "BoltzTraP2, band interpolation and Boltzmann transport (78 atoms, 4 bands, 284 irreducible k-points): 2 s on 4 vCPUs (AMD EPYC).", "Together these used 2.1 vCPU-hours."]}}